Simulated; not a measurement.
{"material": "amorphous Ga₀.₉Ge₀.₁O₁.₅₅ on Si", "family": "amorphous insulators on silicon, germanium and other cubic channels", "design": {"channel": "Si", "host": "Ga", "guest": "Ge", "share": 0.1, "nitrogen": 0}, "what": "one periodic stack of amorphous Ga₀.₉Ge₀.₁O₁.₅₅ and Si(001), with two interfaces", "formula": "Ga48Ge5O98Si88", "method": "A stack is periodic, with two abrupt interfaces on Si(001), and has no native oxide, interlayer, hydrogen or fixed charge. The insulator has just enough extra anions to take the electrons of the faces' cut bonds. The insulator was melted and quenched between the faces by the learned potential PET-MAD, with every mass set to 25 u, under restraints that keep the channel whole, its back bonds free of anions, the anions apart and the film unpolarised. Then r²SCAN relaxed it for up to about eight steps at one k-point, with the channel's inner planes held, and lined up the two sides by the potentials at their atoms. The insulator's edges are medians over 6 cells of the glass alone, which PET-MAD quenched and r²SCAN relaxed. They are from PBE0 with 1/ε∞ of exact exchange, in one snapshot of PET-MAD's zero-point and 300 K vibrations. The channel's edges are HSE06's at r²SCAN's lattice, with the valence edge raised as spin–orbit coupling raises r²SCAN's. The code is our DFT code, but for the channel's lattice and spin–orbit shift and the glass's ε∞, which are VASP's.", "check_against_measurements": {"summary": "This method failed its check, against internal photoemission from one group on 12 channels and photoemission from seven groups on silicon. Between channels, a change in the insulator's conduction edge over the channel's valence edge was 0.68 eV off (root mean square), where 0.5 was allowed and predicting no change gives 0.70. A change of insulator was 0.69 eV off for electrons, against 0.64, and 0.87 for holes, against 0.92. Without silica, both were about twice as far off as predicting no change. Against internal photoemission, the conduction edges of insulators other than silica lay 0.5 eV too low on silicon, on average, and 0.5 eV too high on germanium. Barriers for holes were 0.7 eV too high on average, and Al₂O₃'s and HfO₂'s on silicon 0.9 to 2.3 eV too high. Nine of the alloy channels weren't compared, SiGe among them. The channel's gap, which the barrier for electrons subtracts, is unchecked, as are the density, the permittivity and the bonds.", "properties": {}}, "caveats": ["The potential feels no long-range field, and it sets where the ions near the interface end up, and so the interface's dipole. Melting eight pairs again in r²SCAN moved their mean barriers by up to 0.7 eV, and the standard errors leave that out.", "A stack has a gap if r²SCAN gives it over 0.3 eV at its one k-point. The others are averaged in, and the mean is unsound if they are the majority.", "By our own rule, a cell is partly crystallised if its cations' strongest Bragg peak is over half a perfect crystal's. Glassy ones have 0.15 to 0.4 of it, and some lie between.", "The hybrid's gaps of these glasses can miss those of real films by about 2 eV either way. Silica's is 9.9 eV against a measured 8.9 (Afanas'ev and Stesmans, 2000)."], "this_stack": {"electron_barrier_ev": null, "hole_barrier_ev": null, "r2scan_gap_at_one_k_point_ev": 0.177}, "mean_of_all_stacks": {"electron_barrier_ev": null, "hole_barrier_ev": null, "percent_with_a_gap": 0.0}, "partly_crystallised": false, "strongest_bragg_peak_of_the_cations": 0.183, "mean_atom_of_the_channel_faces": {"bonds_to_insulator_anions": 2.125, "bonds_to_insulator_cations": 0.0, "bonds_along_the_face": 0.0, "share_with_under_four_bonds": 0.0}, "largest_force_left_ev_angstrom": 0.105, "quench_ps": 15.0, "structure_from_learned_potential": {"lattice_angstrom": [[10.88, 0.0, 0.0], [0.0, 10.88, 0.0], [0.0, 0.0, 31.406]], "sites_fractional": [["Si", 0.031, 0.0102, 0.4346], ["Si", 0.2343, 0.2254, 0.4341], ["Si", 0.0328, 0.5238, 0.4321], ["Si", 0.2454, 0.7235, 0.4365], ["Si", 0.5239, 0.0053, 0.4333], ["Si", 0.7375, 0.2083, 0.4378], ["Si", 0.5313, 0.5008, 0.4507], ["Si", 0.7309, 0.7163, 0.435], ["Si", 0.1329, 0.3737, 0.3906], ["Si", 0.3794, 0.1191, 0.3915], ["Si", 0.1364, 0.8683, 0.3916], ["Si", 0.3861, 0.6159, 0.3913], ["Si", 0.629, 0.3703, 0.3946], ["Si", 0.8804, 0.1139, 0.3915], ["Si", 0.6307, 0.8651, 0.3904], ["Si", 0.8777, 0.6193, 0.3906], ["Si", 0.9992, 0.2502, 0.3482], ["Si", 0.2532, 0.998, 0.347], ["Si", 0.0002, 0.7513, 0.3479], ["Si", 0.2549, 0.5008, 0.3471], ["Si", 0.501, 0.2514, 0.3485], ["Si", 0.7516, 0.996, 0.347], ["Si", 0.4987, 0.7482, 0.347], ["Si", 0.7495, 0.495, 0.3478], ["Si", 0.125, 0.125, 0.3031], ["Si", 0.375, 0.375, 0.3031], ["Si", 0.125, 0.625, 0.3031], ["Si", 0.375, 0.875, 0.3031], ["Si", 0.625, 0.125, 0.3031], ["Si", 0.875, 0.375, 0.3031], ["Si", 0.625, 0.625, 0.3031], ["Si", 0.875, 0.875, 0.3031], ["Si", 0.0, 0.0, 0.2598], ["Si", 0.25, 0.25, 0.2598], ["Si", 0.0, 0.5, 0.2598], ["Si", 0.25, 0.75, 0.2598], ["Si", 0.5, 0.0, 0.2598], ["Si", 0.75, 0.25, 0.2598], ["Si", 0.5, 0.5, 0.2598], ["Si", 0.75, 0.75, 0.2598], ["Si", 0.125, 0.375, 0.2165], ["Si", 0.375, 0.125, 0.2165], ["Si", 0.125, 0.875, 0.2165], ["Si", 0.375, 0.625, 0.2165], ["Si", 0.625, 0.375, 0.2165], ["Si", 0.875, 0.125, 0.2165], ["Si", 0.625, 0.875, 0.2165], ["Si", 0.875, 0.625, 0.2165], ["Si", 0.0, 0.25, 0.1732], ["Si", 0.25, 0.0, 0.1732], ["Si", 0.0, 0.75, 0.1732], ["Si", 0.25, 0.5, 0.1732], ["Si", 0.5, 0.25, 0.1732], ["Si", 0.75, 0.0, 0.1732], ["Si", 0.5, 0.75, 0.1732], ["Si", 0.75, 0.5, 0.1732], ["Si", 0.125, 0.125, 0.1299], ["Si", 0.375, 0.375, 0.1299], ["Si", 0.125, 0.625, 0.1299], ["Si", 0.375, 0.875, 0.1299], ["Si", 0.625, 0.125, 0.1299], ["Si", 0.875, 0.375, 0.1299], ["Si", 0.625, 0.625, 0.1299], ["Si", 0.875, 0.875, 0.1299], ["Si", 0.0027, 0.9931, 0.0852], ["Si", 0.2517, 0.2528, 0.0852], ["Si", 0.9993, 0.4982, 0.0845], ["Si", 0.2452, 0.7566, 0.0857], ["Si", 0.5001, 0.9989, 0.0848], ["Si", 0.7536, 0.2476, 0.0862], ["Si", 0.5044, 0.4982, 0.0835], ["Si", 0.7475, 0.7523, 0.0846], ["Si", 0.1286, 0.3758, 0.0395], ["Si", 0.3749, 0.1254, 0.0416], ["Si", 0.1284, 0.8802, 0.037], ["Si", 0.3739, 0.6343, 0.0437], ["Si", 0.6392, 0.3718, 0.0397], ["Si", 0.8769, 0.1184, 0.0434], ["Si", 0.622, 0.8738, 0.0381], ["Si", 0.8728, 0.6271, 0.0416], ["Si", 0.0259, 0.2157, 0.0008], ["Si", 0.2572, 0.0179, 0.9893], ["Si", 0.0185, 0.726, 0.9959], ["Si", 0.2371, 0.5312, 0.9987], ["Si", 0.5264, 0.2239, 0.9993], ["Si", 0.7338, 0.0193, 0.9966], ["Si", 0.4576, 0.7845, 0.9954], ["Si", 0.7473, 0.5131, 0.9927], ["O", 0.6295, 0.1226, 0.985], ["O", 0.2386, 0.5275, 0.5648], ["Ga", 0.2711, 0.3956, 0.6036], ["Ga", 0.3923, 0.8614, 0.6171], ["Ga", 0.3797, 0.5239, 0.5303], ["O", 0.0735, 0.1479, 0.6342], ["O", 0.8356, 0.6137, 0.637], ["Ga", 0.2477, 0.9021, 0.5254], ["O", 0.0155, 0.6473, 0.8712], ["Ga", 0.5324, 0.3856, 0.6667], ["Ga", 0.5917, 0.4565, 0.7649], ["O", 0.1146, 0.4067, 0.6351], ["O", 0.8657, 0.3772, 0.6423], ["O", 0.5289, 0.7583, 0.6337], ["Ga", 0.1019, 0.5111, 0.8425], ["O", 0.9293, 0.9161, 0.87], ["O", 0.596, 0.2064, 0.8732], ["O", 0.48, 0.3821, 0.7242], ["O", 0.4372, 0.4819, 0.7974], ["Ga", 0.2632, 0.07, 0.7062], ["O", 0.4875, 0.1604, 0.5347], ["Ga", 0.0084, 0.2907, 0.7754], ["Ga", 0.9809, 0.9085, 0.5341], ["Ge", 0.6434, 0.8046, 0.6734], ["O", 0.8303, 0.108, 0.6595], ["O", 0.9316, 0.5814, 0.7239], ["Ga", 0.7244, 0.0162, 0.7556], ["O", 0.8438, 0.4937, 0.9538], ["Ga", 0.472, 0.7975, 0.5106], ["O", 0.0589, 0.6576, 0.6322], ["O", 0.7034, 0.6054, 0.5587], ["O", 0.839, 0.716, 0.8119], ["O", 0.5472, 0.9551, 0.8793], ["Ge", 0.0944, 0.5954, 0.7368], ["O", 0.9531, 0.2607, 0.9588], ["O", 0.7203, 0.3162, 0.5586], ["O", 0.1873, 0.4785, 0.7209], ["O", 0.1218, 0.8106, 0.5486], ["O", 0.0943, 0.0093, 0.7091], ["O", 0.9899, 0.1246, 0.7928], ["O", 0.3978, 0.5355, 0.4736], ["Ga", 0.2245, 0.8299, 0.7731], ["O", 0.1266, 0.1236, 0.4447], ["Ga", 0.8343, 0.1818, 0.5386], ["O", 0.2739, 0.5241, 0.8515], ["O", 0.3426, 0.9659, 0.6629], ["O", 0.3649, 0.3914, 0.6533], ["Ga", 0.7025, 0.6449, 0.8434], ["O", 0.95, 0.7572, 0.9507], ["O", 0.6761, 0.6829, 0.7055], ["Ga", 0.1448, 0.7831, 0.6618], ["O", 0.1343, 0.626, 0.4496], ["O", 0.1401, 0.3634, 0.8065], ["Ga", 0.2318, 0.0995, 0.8896], ["O", 0.6172, 0.564, 0.9746], ["O", 0.2356, 0.2538, 0.5743], ["Ge", 0.61, 0.0639, 0.8462], ["Ga", 0.5732, 0.6312, 0.5924], ["Ga", 0.0028, 0.9858, 0.7586], ["O", 0.4505, 0.6676, 0.5512], ["O", 0.0259, 0.4253, 0.8876], ["O", 0.3603, 0.8933, 0.9895], ["O", 0.3249, 0.4984, 0.9582], ["O", 0.4682, 0.2724, 0.9541], ["Ga", 0.9774, 0.7805, 0.8366], ["Ge", 0.4779, 0.2929, 0.8996], ["O", 0.7806, 0.9723, 0.9501], ["O", 0.2028, 0.0612, 0.5325], ["Ga", 0.3497, 0.0729, 0.8013], ["O", 0.3629, 0.238, 0.7831], ["O", 0.7506, 0.0366, 0.8175], ["Ga", 0.0704, 0.2821, 0.6717], ["O", 0.0126, 0.8788, 0.6426], ["Ge", 0.3942, 0.6133, 0.8267], ["Ga", 0.9868, 0.432, 0.5272], ["Ga", 0.3191, 0.1876, 0.5276], ["O", 0.6306, 0.3175, 0.7971], ["Ga", 0.8968, 0.7654, 0.6208], ["Ga", 0.9817, 0.0319, 0.6641], ["Ga", 0.9075, 0.5433, 0.9042], ["O", 0.06, 0.6047, 0.7914], ["O", 0.9763, 0.2834, 0.5512], ["O", 0.8061, 0.2213, 0.4833], ["Ga", 0.1464, 0.6645, 0.5794], ["O", 0.8782, 0.8044, 0.5634], ["O", 0.8581, 0.9404, 0.7354], ["Ga", 0.8484, 0.8524, 0.9193], ["O", 0.2895, 0.0449, 0.9386], ["Ga", 0.7213, 0.3777, 0.6116], ["Ga", 0.5004, 0.0397, 0.6748], ["Ga", 0.9823, 0.2702, 0.9037], ["Ga", 0.5587, 0.0123, 0.5524], ["O", 0.2621, 0.7551, 0.6209], ["Ga", 0.7817, 0.263, 0.6933], ["O", 0.6252, 0.1101, 0.447], ["O", 0.9695, 0.4582, 0.473], ["O", 0.7999, 0.7651, 0.4774], ["O", 0.9953, 0.5535, 0.5653], ["O", 0.3008, 0.7822, 0.4846], ["Ga", 0.7298, 0.0317, 0.6208], ["O", 0.7115, 0.4235, 0.713], ["O", 0.6152, 0.6304, 0.4541], ["O", 0.4738, 0.9434, 0.4776], ["O", 0.8876, 0.4008, 0.7947], ["O", 0.068, 0.1402, 0.8807], ["O", 0.336, 0.257, 0.8726], ["O", 0.4408, 0.3972, 0.5628], ["O", 0.616, 0.8523, 0.5381], ["Ga", 0.7484, 0.7427, 0.5313], ["O", 0.7742, 0.4998, 0.8653], ["O", 0.3952, 0.9119, 0.5593], ["O", 0.5249, 0.6807, 0.8529], ["Ga", 0.763, 0.3482, 0.8347], ["O", 0.1307, 0.1159, 0.9891], ["O", 0.8513, 0.2289, 0.8651], ["Ga", 0.5587, 0.8, 0.8981], ["O", 0.2937, 0.9763, 0.7557], ["O", 0.9983, 0.9395, 0.4784], ["O", 0.5086, 0.4496, 0.8938], ["O", 0.7241, 0.7515, 0.8933], ["O", 0.6425, 0.264, 0.6502], ["O", 0.2043, 0.234, 0.7065], ["O", 0.9541, 0.2728, 0.7162], ["O", 0.9573, 0.0582, 0.5601], ["O", 0.6023, 0.932, 0.7057], ["Ga", 0.5661, 0.3177, 0.5331], ["O", 0.5873, 0.3992, 0.4839], ["Ga", 0.3098, 0.3656, 0.7106], ["Ga", 0.8651, 0.5698, 0.781], ["O", 0.1248, 0.6233, 0.983], ["Ga", 0.9732, 0.5024, 0.6224], ["O", 0.6819, 0.1648, 0.7318], ["O", 0.3344, 0.7262, 0.7942], ["O", 0.1575, 0.7419, 0.72], ["O", 0.6884, 0.5741, 0.7868], ["O", 0.4319, 0.1484, 0.7103], ["Ga", 0.9259, 0.0791, 0.8476], ["Ga", 0.5297, 0.213, 0.7588], ["O", 0.5562, 0.0144, 0.6198], ["O", 0.2725, 0.0054, 0.8442], ["O", 0.29, 0.2745, 0.4794], ["O", 0.4759, 0.7293, 0.9431], ["Ga", 0.7825, 0.5611, 0.6893], ["O", 0.5248, 0.0648, 0.7964], ["O", 0.6058, 0.499, 0.6298], ["Ga", 0.3109, 0.3591, 0.8221], ["Ga", 0.4798, 0.5422, 0.9429], ["Ga", 0.0894, 0.1613, 0.5737], ["O", 0.0707, 0.8659, 0.7948], ["O", 0.7216, 0.0686, 0.5637], ["O", 0.7598, 0.8644, 0.6388]]}, "structure_after_r2scan": {"lattice_angstrom": [[10.88, 0.0, 0.0], [0.0, 10.88, 0.0], [0.0, 0.0, 31.406]], "sites_fractional": [["Si", 0.0268, 0.0179, 0.4354], ["Si", 0.2338, 0.2286, 0.4344], ["Si", 0.0286, 0.5272, 0.4325], ["Si", 0.2352, 0.7317, 0.4389], ["Si", 0.5195, 0.012, 0.4335], ["Si", 0.734, 0.2116, 0.4395], ["Si", 0.542, 0.4978, 0.4534], ["Si", 0.7315, 0.7207, 0.4351], ["Si", 0.1304, 0.3764, 0.392], ["Si", 0.377, 0.1225, 0.3915], ["Si", 0.1308, 0.8729, 0.3917], ["Si", 0.3677, 0.6371, 0.3887], ["Si", 0.625, 0.3736, 0.3948], ["Si", 0.8775, 0.1199, 0.3916], ["Si", 0.6304, 0.8709, 0.3921], ["Si", 0.8766, 0.6231, 0.3908], ["Si", 0.9998, 0.252, 0.3483], ["Si", 0.253, 0.9988, 0.3473], ["Si", 0.9998, 0.7513, 0.3476], ["Si", 0.2525, 0.4997, 0.3475], ["Si", 0.5003, 0.2517, 0.3485], ["Si", 0.7519, 0.9978, 0.3474], ["Si", 0.5026, 0.7526, 0.3475], ["Si", 0.7495, 0.4963, 0.3483], ["Si", 0.125, 0.125, 0.3031], ["Si", 0.375, 0.375, 0.3031], ["Si", 0.125, 0.625, 0.3031], ["Si", 0.375, 0.875, 0.3031], ["Si", 0.625, 0.125, 0.3031], ["Si", 0.875, 0.375, 0.3031], ["Si", 0.625, 0.625, 0.3031], ["Si", 0.875, 0.875, 0.3031], ["Si", 0.0, 0.0, 0.2598], ["Si", 0.25, 0.25, 0.2598], ["Si", 0.0, 0.5, 0.2598], ["Si", 0.25, 0.75, 0.2598], ["Si", 0.5, 0.0, 0.2598], ["Si", 0.75, 0.25, 0.2598], ["Si", 0.5, 0.5, 0.2598], ["Si", 0.75, 0.75, 0.2598], ["Si", 0.125, 0.375, 0.2165], ["Si", 0.375, 0.125, 0.2165], ["Si", 0.125, 0.875, 0.2165], ["Si", 0.375, 0.625, 0.2165], ["Si", 0.625, 0.375, 0.2165], ["Si", 0.875, 0.125, 0.2165], ["Si", 0.625, 0.875, 0.2165], ["Si", 0.875, 0.625, 0.2165], ["Si", 0.0, 0.25, 0.1732], ["Si", 0.25, 0.0, 0.1732], ["Si", 0.0, 0.75, 0.1732], ["Si", 0.25, 0.5, 0.1732], ["Si", 0.5, 0.25, 0.1732], ["Si", 0.75, 0.0, 0.1732], ["Si", 0.5, 0.75, 0.1732], ["Si", 0.75, 0.5, 0.1732], ["Si", 0.125, 0.125, 0.1299], ["Si", 0.375, 0.375, 0.1299], ["Si", 0.125, 0.625, 0.1299], ["Si", 0.375, 0.875, 0.1299], ["Si", 0.625, 0.125, 0.1299], ["Si", 0.875, 0.375, 0.1299], ["Si", 0.625, 0.625, 0.1299], ["Si", 0.875, 0.875, 0.1299], ["Si", 0.0005, 0.994, 0.0855], ["Si", 0.2504, 0.2541, 0.086], ["Si", 0.998, 0.4993, 0.0855], ["Si", 0.2413, 0.7587, 0.0856], ["Si", 0.4983, 0.9998, 0.0856], ["Si", 0.7502, 0.2499, 0.0872], ["Si", 0.5019, 0.4998, 0.0843], ["Si", 0.7464, 0.7531, 0.0854], ["Si", 0.126, 0.3774, 0.041], ["Si", 0.3693, 0.1237, 0.043], ["Si", 0.12, 0.8794, 0.0355], ["Si", 0.3702, 0.6347, 0.0449], ["Si", 0.6314, 0.3703, 0.0407], ["Si", 0.8733, 0.1214, 0.0456], ["Si", 0.62, 0.8737, 0.0395], ["Si", 0.8666, 0.6232, 0.043], ["Si", 0.0208, 0.2203, 0.0039], ["Si", 0.2473, 0.0169, 0.9923], ["Si", 0.008, 0.7196, 0.9975], ["Si", 0.2314, 0.532, 0.0009], ["Si", 0.5203, 0.2207, 0.0023], ["Si", 0.7308, 0.0224, 0.0003], ["Si", 0.4536, 0.7874, 0.9989], ["Si", 0.737, 0.5117, 0.9961], ["O", 0.6255, 0.1228, 0.9866], ["O", 0.2412, 0.5449, 0.5654], ["Ga", 0.2745, 0.4116, 0.6048], ["Ga", 0.3865, 0.8781, 0.6191], ["Ga", 0.3772, 0.536, 0.5285], ["O", 0.0674, 0.1642, 0.636], ["O", 0.8364, 0.6285, 0.6397], ["Ga", 0.2455, 0.9149, 0.5258], ["O", 0.0051, 0.6669, 0.8728], ["Ga", 0.5403, 0.4061, 0.6727], ["Ga", 0.5678, 0.4743, 0.773], ["O", 0.1169, 0.4233, 0.6366], ["O", 0.8705, 0.3896, 0.6419], ["O", 0.523, 0.7724, 0.6338], ["Ga", 0.0881, 0.5281, 0.8473], ["O", 0.9215, 0.9305, 0.8735], ["O", 0.5804, 0.2146, 0.8773], ["O", 0.4716, 0.4005, 0.7286], ["O", 0.4177, 0.4971, 0.8029], ["Ga", 0.2573, 0.0857, 0.7085], ["O", 0.4838, 0.171, 0.5373], ["Ga", 0.9976, 0.3078, 0.779], ["Ga", 0.9796, 0.923, 0.5355], ["Ge", 0.635, 0.82, 0.6747], ["O", 0.8259, 0.1215, 0.6634], ["O", 0.9192, 0.5967, 0.7274], ["Ga", 0.7141, 0.0308, 0.7613], ["O", 0.8246, 0.4896, 0.9549], ["Ga", 0.4698, 0.8142, 0.5125], ["O", 0.0566, 0.6727, 0.6319], ["O", 0.7046, 0.6251, 0.5615], ["O", 0.8271, 0.7331, 0.814], ["O", 0.5319, 0.9636, 0.8829], ["Ge", 0.0839, 0.6076, 0.7395], ["O", 0.9429, 0.2663, 0.9631], ["O", 0.7181, 0.3241, 0.5616], ["O", 0.1769, 0.4885, 0.7245], ["O", 0.1194, 0.8253, 0.5493], ["O", 0.085, 0.0316, 0.713], ["O", 0.9756, 0.1422, 0.797], ["O", 0.4034, 0.5333, 0.4716], ["Ga", 0.213, 0.8434, 0.7741], ["O", 0.1266, 0.1267, 0.4462], ["Ga", 0.8328, 0.1931, 0.5404], ["O", 0.2594, 0.5388, 0.8575], ["O", 0.338, 0.9887, 0.6633], ["O", 0.3703, 0.4102, 0.6546], ["Ga", 0.6926, 0.6611, 0.8461], ["O", 0.9309, 0.7371, 0.9503], ["O", 0.6675, 0.697, 0.7063], ["Ga", 0.14, 0.7942, 0.6636], ["O", 0.1302, 0.6286, 0.4515], ["O", 0.1262, 0.3777, 0.8126], ["Ga", 0.2167, 0.1101, 0.894], ["O", 0.608, 0.5739, 0.9804], ["O", 0.2325, 0.2703, 0.5751], ["Ge", 0.5973, 0.0734, 0.8507], ["Ga", 0.5702, 0.6425, 0.5936], ["Ga", 0.9919, 0.005, 0.762], ["O", 0.4552, 0.6766, 0.5487], ["O", 0.0143, 0.4475, 0.8938], ["O", 0.3588, 0.8971, 0.9925], ["O", 0.3182, 0.4986, 0.9602], ["O", 0.4528, 0.2663, 0.9581], ["Ga", 0.9673, 0.7981, 0.8379], ["Ge", 0.4645, 0.3, 0.9046], ["O", 0.7869, 0.9766, 0.9549], ["O", 0.2015, 0.0732, 0.5345], ["Ga", 0.3394, 0.0832, 0.8045], ["O", 0.3558, 0.2498, 0.7895], ["O", 0.7406, 0.0516, 0.8237], ["Ga", 0.064, 0.3, 0.6733], ["O", 0.0064, 0.8922, 0.6462], ["Ge", 0.3759, 0.6291, 0.8323], ["Ga", 0.9808, 0.4453, 0.528], ["Ga", 0.3156, 0.1999, 0.529], ["O", 0.6192, 0.3354, 0.8021], ["Ga", 0.8914, 0.7813, 0.6223], ["Ga", 0.9789, 0.0472, 0.6666], ["Ga", 0.9003, 0.5706, 0.9117], ["O", 0.0489, 0.6169, 0.7942], ["O", 0.9727, 0.2972, 0.5526], ["O", 0.8046, 0.2252, 0.4845], ["Ga", 0.1452, 0.6794, 0.5798], ["O", 0.8751, 0.8217, 0.5649], ["O", 0.8466, 0.9565, 0.7403], ["Ga", 0.8426, 0.8583, 0.9215], ["O", 0.2726, 0.0351, 0.9401], ["Ga", 0.7217, 0.3865, 0.6146], ["Ga", 0.4949, 0.0593, 0.6766], ["Ga", 0.9693, 0.2918, 0.9085], ["Ga", 0.5581, 0.0268, 0.5565], ["O", 0.258, 0.7713, 0.6221], ["Ga", 0.7758, 0.2731, 0.6979], ["O", 0.6204, 0.1156, 0.449], ["O", 0.9623, 0.4641, 0.4735], ["O", 0.798, 0.7677, 0.4783], ["O", 0.9952, 0.5661, 0.5657], ["O", 0.292, 0.7879, 0.4857], ["Ga", 0.7267, 0.0473, 0.624], ["O", 0.7022, 0.4368, 0.7109], ["O", 0.6166, 0.6309, 0.4517], ["O", 0.4597, 0.9509, 0.4764], ["O", 0.8746, 0.4163, 0.7974], ["O", 0.0552, 0.1597, 0.8851], ["O", 0.3203, 0.27, 0.8785], ["O", 0.4359, 0.4108, 0.5627], ["O", 0.6155, 0.8725, 0.5368], ["Ga", 0.7465, 0.7598, 0.5325], ["O", 0.7689, 0.5211, 0.8683], ["O", 0.3925, 0.9211, 0.5601], ["O", 0.512, 0.6914, 0.8569], ["Ga", 0.7541, 0.3684, 0.8394], ["O", 0.1264, 0.1234, 0.9909], ["O", 0.84, 0.2486, 0.8698], ["Ga", 0.5464, 0.8092, 0.9017], ["O", 0.2858, 0.9896, 0.758], ["O", 0.9876, 0.9517, 0.4793], ["O", 0.5043, 0.4543, 0.8994], ["O", 0.7127, 0.7667, 0.8957], ["O", 0.6402, 0.2758, 0.6533], ["O", 0.2038, 0.2502, 0.7052], ["O", 0.9489, 0.2905, 0.719], ["O", 0.9574, 0.0721, 0.5614], ["O", 0.5922, 0.9467, 0.7066], ["Ga", 0.564, 0.3261, 0.5368], ["O", 0.5993, 0.406, 0.4887], ["Ga", 0.3042, 0.3858, 0.7096], ["Ga", 0.8537, 0.5856, 0.7842], ["O", 0.1168, 0.6208, 0.984], ["Ga", 0.9732, 0.5177, 0.6231], ["O", 0.6764, 0.1811, 0.7377], ["O", 0.3187, 0.7447, 0.8007], ["O", 0.1522, 0.7536, 0.7223], ["O", 0.6746, 0.59, 0.7894], ["O", 0.4283, 0.1622, 0.7148], ["Ga", 0.9159, 0.0976, 0.8525], ["Ga", 0.5208, 0.2268, 0.7636], ["O", 0.5523, 0.031, 0.6212], ["O", 0.2551, 0.0224, 0.8469], ["O", 0.2906, 0.2794, 0.4792], ["O", 0.4683, 0.7335, 0.9464], ["Ga", 0.7772, 0.5774, 0.6912], ["O", 0.5159, 0.0738, 0.8], ["O", 0.6047, 0.5098, 0.63], ["Ga", 0.2953, 0.3695, 0.8275], ["Ga", 0.4735, 0.5487, 0.9476], ["Ga", 0.0861, 0.1778, 0.5761], ["O", 0.06, 0.8813, 0.7964], ["O", 0.7215, 0.0811, 0.5667], ["O", 0.7539, 0.8788, 0.6406]]}, "definitions": "The barrier for holes is the channel's valence edge less the insulator's, and that for electrons is the insulator's conduction edge less the channel's. By our own rule, the glass's valence edge passes over one filled level for every 20 anions, which in oxides usually puts it 0.2 to 0.7 eV under the highest, and with nitrogen can put it further. Its conduction edge passes over up to as many empty levels that are spread over fewer than ten atoms.", "notes_on_the_results": {"why_null": "Most of this design's stacks have no gap, so charge can cross their interfaces and pin the line-up. The mean barriers are left null, as are those of each stack with no gap."}, "run_times": ["r²SCAN and HSE06 on the channel's crystal in our DFT code (8 atoms): 26 s on 16 vCPUs (Intel Xeon).", "melt, quench and vibrations of the glass with PET-MAD, 6 runs (125 atoms): 2,273 to 2,785 s each on 4 vCPUs (AMD EPYC).", "r²SCAN relaxation of the glass in our DFT code, 6 runs (125 atoms): 166 to 715 s each on 16 vCPUs (AMD EPYC, Intel Xeon).", "levels of the glass in our DFT code, once with HSE06 and twice with dielectric-dependent PBE0, 6 runs (125 atoms): 466 to 1,133 s each on 16 vCPUs (AMD EPYC, Intel Xeon).", "melt and quench of the insulator on the channel with PET-MAD, 10 runs (239 atoms): 616 to 1,531 s each on 16 vCPUs (AMD EPYC, Intel Xeon).", "r²SCAN relaxation of the stack in our DFT code, 10 runs (239 atoms): 139 to 289 s each on 16 vCPUs (AMD EPYC, Intel Xeon)."]}